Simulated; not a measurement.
{"property": "hyperfine couplings of a paramagnetic defect, as ESR and ENDOR would see them", "host": "wurtzite GaN", "formula": "GaN", "defect": "Si on a site of Ga next to a vacancy of Ga", "symbol": "Si_Ga–v_Ga", "charge": -1, "spin_S": "1/2", "method": "Every coupling is calculated by DFT, and not measured, in the plane-wave PAW program VASP 6.6.1 (a patched build), with the tensors as in Szász, Hornos, Marsman and Gali (Phys. Rev. B 88, 075202). Each is under its method's name: the screened hybrid HSE06; DD-PBE0, an unscreened hybrid with a share of 1/ε∞ = 0.184 of exact exchange (with ε∞ from r²SCAN in our DFT code); the meta-GGA r²SCAN; or the GGA PBEsol. With less exact exchange a trapped carrier tends to spread further. The cell has 156 sites, on r²SCAN's lattice from our DFT code, with the Γ point alone, a cutoff of 405 eV and the PAW files Ga_d_GW, N and Si_GW. The starting structure and the spin came from an earlier search over sites, shapes and spins, in r²SCAN and HSE06 in our DFT code. HSE06 relaxed it at that spin, aiming at forces under 0.05 eV/Å. Each method was then made self-consistent at that one structure and spin, from HSE06's orbitals. To show the one k-point's error, which is probably smaller in the hybrids, PBEsol was also run on a 2×2×2 Monkhorst–Pack mesh. The contact term includes VASP's perturbative term for the core's polarisation at N, which VASP finds with a GGA's potential in every method. It leaves out the frozen core's polarisation at Ga and Si. The calculation is scalar-relativistic, with no spin–orbit coupling, and so has no g shift and no orbital term. It has no vibrations either. Nuclear spins, moments and abundances are from EasySpin's table, after Stone (IAEA INDC(NDS)-0658 and 0650).", "lab_check": "For nuclei other than transition-metal guests' own, the method passed its check against 73 measured couplings of 45 centres: HSE06's median error in a coupling's size was 7%, with 65 within 30%. DD-PBE0's was 7%, r²SCAN's 10% and PBEsol's 19%. HSE06's median error in 16 measured quadrupole couplings' sizes was 8%, and 58 of 71 centres had the point group of their source's model. Signs weren't checked, and many of the measured values were read from abstracts or from others' tables. Another 8 measured centres have no finished calculation.", "known_error": "In tests in HSE06 on a few centres, the largest coupling of the atom with the most spin changed by up to 7% in a cell twice as large (5 centres, in SiC, AlN, Si₃N₄ and HfO₂), by up to 3% with a higher cutoff and finer grids (9 centres), and by under 1% when relaxed further (10). In the first two of those tests, weaker couplings changed by up to 11% and 6%. All of those were at the Γ point. For five more centres in smaller cells of InGaZnO₄, In₂O₃ and ZnO, three of them at a mean-value point, the higher cutoff and finer grids changed none by over 4%. In narrower gaps the spin reaches further, and the errors are larger: for Se⁺ in Si, in PBEsol, 512 sites on a mesh changed the nearest Si's coupling by about 20%, and a weaker one by over a factor of two. Each PAW file was tested on a few small radicals or free ions, against all-electron X2C in PySCF in the same functional, with the coupling's operator by our own code. Each isotope below has VASP's error in a for the worst test with s-like spin, and for the worst with pure p or d spin, whose a comes from polarisation alone, where there was such a test. Those errors are percentages of the all-electron HSE06 value, and a positive one lies on the side away from zero. With p or d spin, much of r²SCAN's and PBEsol's difference from HSE06 in a is this error in the core's treatment, so b and the atoms' spins compare the functionals more fairly. The field gradients weren't tested in that way. Quadrupole couplings of B, Zn, Ga, Ge and In may be somewhat off. Searching 61 defects again, with three times the random moves, found a lower state at 7 of their 183 stable charges (4%).", "definitions": "Couplings are for H = S·A·I, with the state's whole spin S, and include the sign of the isotope's magnetic moment. The isotropic part a is the contact term. The axial part b is half of the dipolar principal value of largest size, so an axial tensor has a + 2b along its axis and a − b across it. At g = 2, 28.0 MHz splits a line by 1 mT. Vzz is the electric field gradient's principal value of largest size, and η is |Vxx − Vyy|/|Vzz|. In the methods other than HSE06, b and Vzz are from the principal values whose axes lie nearest to HSE06's. An atom's spin is the net spin, in electrons, of all the space that is nearer to it than to any other atom, so a vacancy's is shared among its neighbours. The parts by angular momentum are those within its PAW sphere, which misses much of a diffuse orbital and can take in some of a neighbour's. Places are in Å from the defect's middle. They and the axes are in the Cartesian frame of the primitive cell below. A small v is a vacancy.", "structure_in_HSE06": {"in_words": "One Si lies on a 4-fold site of Ga, with 4 N at 1.69 to 1.81 Å. A 4-fold site of Ga is empty, 3.19 Å from the Si.", "atoms_as_element_x_y_z_spin": ["Si 0.78 1.39 -0.01 0.00", "N -0.65 0.74 -0.64 0.00", "N 2.26 0.55 -0.58 0.00", "N 0.81 1.39 1.79 0.00", "N 0.86 3.11 -0.57 0.00", "N 0.91 -2.40 -0.68 0.02", "N -0.80 -1.40 2.12 0.02", "N -2.60 -2.44 -0.72 0.86"]}, "spin_on_all_atoms_by_element": {"HSE06": {"Ga": -0.01, "N": 1.01, "Si": 0.0}, "DD-PBE0": {"Ga": -0.01, "N": 1.01, "Si": 0.0}, "r²SCAN": {"Ga": -0.02, "N": 1.02, "Si": 0.0}, "PBEsol": {"Ga": 0.01, "N": 0.99, "Si": 0.0}, "PBEsol on the mesh": {"Ga": 0.01, "N": 0.99, "Si": 0.0}}, "isotopes": {"²⁹Si": {"I": "1/2", "γ/2π_MHz/T": -8.465, "natural_abundance_percent": 4.6832, "tests_on_radicals": {"with s-like spin": {"all_electron_a_in_HSE06_MHz": -416, "VASP's_error_percent": {"HSE06": 1, "r²SCAN": -5, "PBEsol": 2}}, "with pure p spin": {"all_electron_a_in_HSE06_MHz": -145, "VASP's_error_percent": {"HSE06": 3, "r²SCAN": -15, "PBEsol": 8}}, "VASP's_error_in_b_in_HSE06_percent": -1}}, "¹⁴N": {"I": "1", "γ/2π_MHz/T": 3.078, "Q_barn": 0.02044, "natural_abundance_percent": 99.632, "tests_on_radicals": {"with s-like spin": {"all_electron_a_in_HSE06_MHz": 127, "VASP's_error_percent": {"HSE06": 2, "r²SCAN": 13, "PBEsol": 5}}, "with pure p spin": {"all_electron_a_in_HSE06_MHz": 26.2, "VASP's_error_percent": {"HSE06": 6, "r²SCAN": 67, "PBEsol": 22}}, "VASP's_error_in_b_in_HSE06_percent": 3}}, "⁶⁹Ga": {"I": "3/2", "γ/2π_MHz/T": 10.248, "Q_barn": 0.171, "natural_abundance_percent": 60.108, "tests_on_radicals": {"with s-like spin": {"all_electron_a_in_HSE06_MHz": 1783, "VASP's_error_percent": {"HSE06": -1, "r²SCAN": -3, "PBEsol": 0}}, "with pure p spin": {"all_electron_a_in_HSE06_MHz": -310, "VASP's_error_percent": {"HSE06": 22, "r²SCAN": 31, "PBEsol": 5}}, "VASP's_error_in_b_in_HSE06_percent": -2}}}, "about_the_shells": "No symmetry was imposed on the runs. The approximate point group has those of the crystal's operations that keep the nearby atoms within 0.07 Å (0.2 Å in a flexible network, if its bonds match), and the main spins and their couplings within 15%, in HSE06 or on a mesh if one was run. Spins and tensors are averaged over it, since the supercell and its k-point often have less symmetry than the defect. Where they split like nuclei by more than that, the group found is too low. A shell is the nuclei of one element that lie about as far from the defect's middle and whose principal values match within about 5% of the largest, by symmetry or by chance. Its values are their mean, and its place, neighbours and axis are those of one of them. Only the defect's own atoms, those with the most spin and the most strongly coupled are given, and none that lies nearly as close to the defect's image in the next cell. The values are for one frozen structure, whose spin can be gathered on fewer atoms than ESR finds. A real centre that hops or tunnels between like distortions shows their average, and one on another of the host's sites may differ.", "approximate_point_group": "C1", "shells": [{"nucleus": "²⁹Si", "count": 1, "role": "the defect's own", "place_Å": "0.78 1.39 -0.01", "from_the_nearest_atom_with_the_most_spin_Å": 5.15, "neighbours": "4 N at 1.69 to 1.81 Å", "spin_on_each_atom": {"HSE06": 0.0, "DD-PBE0": 0.0, "r²SCAN": 0.0, "PBEsol": 0.0, "PBEsol on the mesh": 0.0}, "isotropic_a_MHz": {"HSE06": -0.22, "DD-PBE0": -0.31, "r²SCAN": -0.39, "PBEsol": -0.4, "PBEsol on the mesh": -0.18}, "axial_b_MHz": {"HSE06": -0.12, "DD-PBE0": -0.12, "r²SCAN": -0.12, "PBEsol": -0.12, "PBEsol on the mesh": -0.13}, "principal_values_in_HSE06_MHz": [-0.47, -0.13, -0.07], "axis_of_b_in_HSE06": "0.71 0.66 0.23"}, {"nucleus": "¹⁴N", "count": 1, "role": "the one with the most spin in HSE06", "place_Å": "-2.60 -2.44 -0.72", "neighbours": "3 Ga at 1.92 to 1.93 Å", "spin_on_each_atom": {"HSE06": 0.856, "DD-PBE0": 0.824, "r²SCAN": 0.789, "PBEsol": 0.61, "PBEsol on the mesh": 0.608}, "spin_in_its_sphere_in_HSE06": {"s": 0.024, "p": 0.544}, "isotropic_a_MHz": {"HSE06": 37.4, "DD-PBE0": 34.2, "r²SCAN": 59.9, "PBEsol": 23.0, "PBEsol on the mesh": 23.0}, "core's_part_of_a_in_HSE06_MHz": -39.5, "axial_b_MHz": {"HSE06": 38.8, "DD-PBE0": 37.7, "r²SCAN": 36.6, "PBEsol": 27.6, "PBEsol on the mesh": 27.5}, "principal_values_in_HSE06_MHz": [115, -1.43, -1.36], "axis_of_b_in_HSE06": "0.82 0.46 0.33", "quadrupole_coupling_eQVzz/h_MHz": {"HSE06": 4.21, "DD-PBE0": 3.97, "r²SCAN": 3.64, "PBEsol": 2.11, "PBEsol on the mesh": 2.07}, "η_in_HSE06": 0.04}, {"nucleus": "⁶⁹Ga", "count": 1, "place_Å": "-3.98 -1.35 0.05", "from_the_nearest_atom_with_the_most_spin_Å": 1.92, "neighbours": "4 N at 1.92 to 1.96 Å", "spin_on_each_atom": {"HSE06": -0.004, "DD-PBE0": -0.004, "r²SCAN": -0.006, "PBEsol": -0.001, "PBEsol on the mesh": -0.001}, "spin_in_its_sphere_in_HSE06": {"s": -0.006, "p": -0.011, "d": 0.009}, "isotropic_a_MHz": {"HSE06": -102, "DD-PBE0": -97.1, "r²SCAN": -102, "PBEsol": -75.7, "PBEsol on the mesh": -74.5}, "axial_b_MHz": {"HSE06": 1.1, "DD-PBE0": 0.97, "r²SCAN": 1.05, "PBEsol": 1.06, "PBEsol on the mesh": 1.0}, "principal_values_in_HSE06_MHz": [-104, -103, -99.9], "axis_of_b_in_HSE06": "0.23 0.80 0.56", "quadrupole_coupling_eQVzz/h_MHz": {"HSE06": 12.9, "DD-PBE0": 12.9, "r²SCAN": 12.5, "PBEsol": 12.2, "PBEsol on the mesh": 12.1}, "η_in_HSE06": 0.16}, {"nucleus": "⁶⁹Ga", "count": 1, "place_Å": "-2.35 -4.19 0.04", "from_the_nearest_atom_with_the_most_spin_Å": 1.92, "neighbours": "4 N at 1.92 to 1.96 Å", "spin_on_each_atom": {"HSE06": -0.005, "DD-PBE0": -0.005, "r²SCAN": -0.007, "PBEsol": -0.003, "PBEsol on the mesh": -0.003}, "spin_in_its_sphere_in_HSE06": {"s": -0.006, "p": -0.012, "d": 0.009}, "isotropic_a_MHz": {"HSE06": -102, "DD-PBE0": -97.1, "r²SCAN": -102, "PBEsol": -76.8, "PBEsol on the mesh": -75.1}, "axial_b_MHz": {"HSE06": 1.04, "DD-PBE0": 0.91, "r²SCAN": 1.1, "PBEsol": 1.23, "PBEsol on the mesh": 1.18}, "principal_values_in_HSE06_MHz": [-103, -103, -100], "axis_of_b_in_HSE06": "0.87 -0.02 0.49", "quadrupole_coupling_eQVzz/h_MHz": {"HSE06": 14.4, "DD-PBE0": 14.3, "r²SCAN": 14.0, "PBEsol": 13.6, "PBEsol on the mesh": 13.4}, "η_in_HSE06": 0.22}, {"nucleus": "⁶⁹Ga", "count": 1, "place_Å": "-2.35 -2.30 -2.63", "from_the_nearest_atom_with_the_most_spin_Å": 1.93, "neighbours": "4 N at 1.92 to 1.95 Å", "spin_on_each_atom": {"HSE06": -0.002, "DD-PBE0": -0.002, "r²SCAN": -0.004, "PBEsol": 0.001, "PBEsol on the mesh": 0.001}, "spin_in_its_sphere_in_HSE06": {"s": -0.005, "p": -0.011, "d": 0.01}, "isotropic_a_MHz": {"HSE06": -96.5, "DD-PBE0": -91.8, "r²SCAN": -97.4, "PBEsol": -71.6, "PBEsol on the mesh": -71.1}, "axial_b_MHz": {"HSE06": 3.33, "DD-PBE0": 3.29, "r²SCAN": 3.15, "PBEsol": 3.08, "PBEsol on the mesh": 3.05}, "principal_values_in_HSE06_MHz": [-102, -98.1, -89.8], "axis_of_b_in_HSE06": "0.73 0.42 -0.54", "quadrupole_coupling_eQVzz/h_MHz": {"HSE06": -12.4, "DD-PBE0": -12.3, "r²SCAN": -11.9, "PBEsol": -12.0, "PBEsol on the mesh": -12.0}, "η_in_HSE06": 0.68}, {"nucleus": "⁶⁹Ga", "count": 1, "place_Å": "-7.16 -1.38 0.01", "from_the_nearest_atom_with_the_most_spin_Å": 4.74, "neighbours": "4 N at 1.94 to 1.96 Å", "spin_on_each_atom": {"HSE06": 0.003, "DD-PBE0": 0.003, "r²SCAN": 0.003, "PBEsol": 0.003, "PBEsol on the mesh": 0.003}, "spin_in_its_sphere_in_HSE06": {"s": 0.001, "p": 0.002, "d": 0.001}, "isotropic_a_MHz": {"PBEsol": 10.1, "PBEsol on the mesh": 5.55}, "axial_b_MHz": {"HSE06": 1.91, "DD-PBE0": 2.01, "r²SCAN": 2.07, "PBEsol": 2.0, "PBEsol on the mesh": 2.18}, "principal_values_in_HSE06_MHz": [11.4, 5.76, 5.65], "axis_of_b_in_HSE06": "0.78 -0.53 -0.34", "quadrupole_coupling_eQVzz/h_MHz": {"HSE06": 3.01, "DD-PBE0": 2.96, "r²SCAN": 3.01, "PBEsol": 3.05, "PBEsol on the mesh": 3.12}, "η_in_HSE06": 0.82}, {"nucleus": "¹⁴N", "count": 1, "place_Å": "-5.56 -2.30 -0.62", "from_the_nearest_atom_with_the_most_spin_Å": 2.97, "neighbours": "4 Ga at 1.95 to 1.96 Å", "spin_on_each_atom": {"HSE06": 0.035, "DD-PBE0": 0.037, "r²SCAN": 0.038, "PBEsol": 0.038, "PBEsol on the mesh": 0.039}, "spin_in_its_sphere_in_HSE06": {"s": 0.002, "p": 0.026}, "isotropic_a_MHz": {"HSE06": 5.12, "DD-PBE0": 4.81, "r²SCAN": 5.52, "PBEsol": 3.8, "PBEsol on the mesh": 4.02}, "core's_part_of_a_in_HSE06_MHz": -1.9, "axial_b_MHz": {"HSE06": 2.03, "DD-PBE0": 2.12, "r²SCAN": 2.19, "PBEsol": 2.03, "PBEsol on the mesh": 2.05}, "principal_values_in_HSE06_MHz": [9.19, 3.09, 3.08], "axis_of_b_in_HSE06": "0.99 0.10 0.05", "quadrupole_coupling_eQVzz/h_MHz": {"HSE06": 0.06, "DD-PBE0": 0.06, "r²SCAN": 0.07, "PBEsol": 0.07, "PBEsol on the mesh": 0.06}}, {"nucleus": "¹⁴N", "count": 1, "place_Å": "-3.97 -5.07 -0.62", "from_the_nearest_atom_with_the_most_spin_Å": 2.97, "neighbours": "4 Ga at 1.94 to 1.96 Å", "spin_on_each_atom": {"HSE06": 0.035, "DD-PBE0": 0.036, "r²SCAN": 0.037, "PBEsol": 0.037, "PBEsol on the mesh": 0.035}, "spin_in_its_sphere_in_HSE06": {"s": 0.002, "p": 0.025}, "isotropic_a_MHz": {"HSE06": 4.73, "DD-PBE0": 4.37, "r²SCAN": 4.99, "PBEsol": 3.15, "PBEsol on the mesh": 3.4}, "core's_part_of_a_in_HSE06_MHz": -1.87, "axial_b_MHz": {"HSE06": 2.0, "DD-PBE0": 2.09, "r²SCAN": 2.16, "PBEsol": 1.99, "PBEsol on the mesh": 1.87}, "principal_values_in_HSE06_MHz": [8.73, 2.73, 2.72], "axis_of_b_in_HSE06": "0.58 0.81 0.04", "quadrupole_coupling_eQVzz/h_MHz": {"HSE06": -0.05, "DD-PBE0": -0.05, "r²SCAN": -0.06, "PBEsol": -0.11, "PBEsol on the mesh": -0.11}}], "agreement_between_methods": {"about": "Each is against HSE06. The overlap is 1 − Σ|s − s′|/Σ(|s| + |s′|) over all atoms, and is 1 where their spins are the same. The counts and the mean are over the shells above that have a principal value of 5 MHz or more in HSE06, and the mean is of the changes' sizes, in the principal value whose axis lies nearest to that of HSE06's largest.", "DD-PBE0": {"overlap_of_the_atoms'_spins": 0.97, "shells_with_the_same_sign_of_a": "7 of 7", "same_strongest_shell": true, "mean_change_in_the_largest_principal_value_percent": 4}, "r²SCAN": {"overlap_of_the_atoms'_spins": 0.93, "shells_with_the_same_sign_of_a": "7 of 7", "same_strongest_shell": true, "mean_change_in_the_largest_principal_value_percent": 5}, "PBEsol": {"overlap_of_the_atoms'_spins": 0.76, "shells_with_the_same_sign_of_a": "7 of 7", "same_strongest_shell": false, "mean_change_in_the_largest_principal_value_percent": 23}}, "host_crystal": {"space_group": "P6_3mc", "primitive_cell_Å": ["3.1839 0.0000 0.0000", "-1.5920 2.7574 0.0000", "0.0000 0.0000 5.1846"], "supercell_matrix": [[3, -1, 1], [-2, -3, 2], [1, -2, -2]], "nearest_image_Å": 12.6}, "run_times": ["a rough start in PBEsol or PBEsol+U, an HSE06 relaxation, and the couplings in HSE06 and then in the three other methods, and in PBEsol on a mesh, in VASP (155 atoms): 8,053 s on 32 vCPUs (AMD EPYC)."]}